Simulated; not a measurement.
{"formula": "CuInO2", "space_group": "R-3m", "property": "the optical frequencies, with the atoms that move in each", "method": {"name": "lattice dynamics at Γ, starting from the crystal as relaxed in vdW-DF2", "program": "VASP 6.6.1", "run_in": "vdW-DF2", "as_run": ["VASP calculated the vibrations at Γ from displacements in vdW-DF2, for the relaxed crystal."], "in_general": "The harmonic frequencies at the zone centre of the primitive cell are calculated in the ground state's own method and magnetic order, for a metal or an insulator. They leave out the longitudinal shift, anharmonicity and the rest of the zone, so they can't show that a crystal is stable. Against 15 or more crystals' measurements, r²SCAN's and HSE06's highest frequency was typically 2 or 3% off, more if soft. Our DFT code gives the force constants, or VASP the forces on displaced atoms, from which our own scripts take them. The scripts impose the crystal's symmetry and the acoustic sum rule, and find the modes."}, "notes": ["VASP calculated the vibrations at Γ from displacements in vdW-DF2, for the relaxed crystal."], "structure": {"cell": {"a": 3.427, "c": 17.783}, "sites": [["Cu", "3a", 0, 0, 0], ["In", "3b", 0, 0, 0.5], ["O", "6c", 0, 0, 0.1058]], "relaxed_in": "vdW-DF2", "starting_structure": "a measured one from the Crystallography Open Database"}, "values": {"lowest_optical_vibration_at_Γ_in_cm⁻¹": 118, "highest_vibration_at_Γ_without_the_longitudinal_shift_in_cm⁻¹": 592}, "notes_on_the_results": {"notes": ["Optical vibrations at Γ in cm⁻¹, each with the element that has the largest share of its kinetic energy: 118 (×2, 67% Cu), 249 (48% Cu), 309 (×2, 100% O), 332 (×2, 84% O), 545 (77% O), 592 (100% O). In a polar crystal these are the transverse frequencies.", "Each element's frequency in cm⁻¹, if one of its atoms moved in every primitive cell, all in step, with the other atoms held, as a root mean square over sites and directions: Cu 200, In 152 and O 400. That leaves out the forces between an atom and its own copies, the nearest 3.4 Å away, so an atom that moved alone could be far faster. The root mean square of all the frequencies at Γ, with the three acoustic ones as zero, is 309 cm⁻¹."]}, "run_times": {"this_calculation": ["VASP, vdW-DF2 forces in one displaced cell for Γ phonons, 6 runs (4 atoms, 784 k-points): 86 s to 2.0 min each on 16 vCPUs (AMD EPYC), summing to 9.5 min."]}}